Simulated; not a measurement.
{"formula": "BaGe2As2", "space_group": "P4_2mc", "property": "lattice thermal conductivity", "of": {"temperature_K": 300}, "method": {"name": "the phonons' Boltzmann equation with three-phonon, four-phonon and isotope scattering, and wave-like tunnelling between branches, on forces from r²SCAN+rVV10", "program": "The DFT code, phono3py 4.13 and FourPhonon 1.3, with our own scripts for the force constants", "known_error": "In our test of r²SCAN near 300 K on 44 crystals that are bonded in three dimensions, it lay typically 13% above single crystals' measured values and 50% above polycrystals', and one in ten was off by a factor of 2."}, "notes": ["The conductivity is a mean over directions, for the perfect lattice as it is at 0 K, whether or not that survives to this temperature.", "The force constants were fitted to the forces in 70 randomly displaced supercells, with Born charges found by perturbation theory with r²SCAN.", "The strongest bonds set the cubic forces' share, which says little of a loosely held atom.", "The carriers' medians are weighted by the heat that each mode carries, and that of the free path needn't be the product of the other two. These medians follow whichever modes still carry the heat, so more scattering can raise them.", "Branches are counted from the lowest at each wavevector.", "The phonons' mesh has 343 wavevectors, and a listed mode's share of the heat is that of all its equivalent wavevectors together. The modes nearest Γ also stand for the longer waves that the mesh misses, so their shares, and those of the lowest frequencies, depend on the mesh.", "Tunnelling between branches is in the conductivity, and is left out of the shares of the heat and of the medians.", "An element's sites are numbered in the order in which the structure lists them.", "Wavevectors q are in the reciprocal axes of the conventional cell."], "caution": "The crystal's structure or ground state is in some doubt; see the notes after the results.", "values": {"conductivity_W_per_m_K": 1.7, "conductivity_by_axis_W_per_m_K": {"a": 1.7, "b": 1.7, "c": 1.7}, "isotopically_pure_conductivity_W_per_m_K": 1.7, "conductivity_in_100_nm_grains_W_per_m_K": 1.0, "conductivity_by_axis_within_one_100_nm_grain_W_per_m_K": {"a": 1.0, "b": 1.0, "c": 0.99}, "frequency_below_which_heat_is_carried_in_100_nm_grains_cm-1": {"50%": 39, "90%": 100}, "percent_of_heat_by_the_lowest_three_branches_in_100_nm_grains": 65, "lattice_thermal_diffusivity_mm2_per_s": 1.1, "isochoric_heat_capacity_MJ_per_m3_K": 1.49, "heat_carriers": {"median_free_path_nm": 59, "median_speed_km_per_s": 2.2, "median_lifetime_ps": 24, "percent_of_heat_capacity_that_carries_half_the_heat": 0.33}, "frequency_below_which_heat_is_carried_cm-1": {"50%": 27, "90%": 82}, "percent_of_heat_by_frequency_cm-1": {"0 to 20": 21, "20 to 40": 50, "40 to 60": 14, "60 to 80": 5, "80 to 100": 5, "100 to 120": 2, "over 120": 3}, "percent_of_heat_by_branch": {"1": 16, "2": 37, "3": 26, "4": 1, "5": 1, "6": 2, "7 to 60": 17}, "modes_that_carry_the_most_heat": [{"branch": 2, "at": "q = (1/7, 0, 1/7)", "equivalent_wavevectors": 8, "frequency_cm-1": 20, "speed_km_per_s": 2.3, "lifetime_ps": 150, "percent_of_heat": 13.7}, {"branch": 3, "at": "q = (1/7, 0, 0)", "equivalent_wavevectors": 4, "frequency_cm-1": 26, "speed_km_per_s": 4.2, "lifetime_ps": 56, "percent_of_heat": 11.1}, {"branch": 3, "at": "q = (0, 0, 1/7)", "equivalent_wavevectors": 2, "frequency_cm-1": 23, "speed_km_per_s": 4.0, "lifetime_ps": 79, "percent_of_heat": 6.2}, {"branch": 2, "at": "q = (1/7, 1/7, 0)", "equivalent_wavevectors": 4, "frequency_cm-1": 23, "speed_km_per_s": 2.4, "lifetime_ps": 110, "percent_of_heat": 6.0}, {"branch": 3, "at": "q = (1/7, 0, 1/7)", "equivalent_wavevectors": 8, "frequency_cm-1": 34, "speed_km_per_s": 4.0, "lifetime_ps": 15, "percent_of_heat": 4.2}, {"branch": 2, "at": "q = (1/7, 1/7, 1/7)", "equivalent_wavevectors": 8, "frequency_cm-1": 27, "speed_km_per_s": 2.3, "lifetime_ps": 31, "percent_of_heat": 2.7}, {"branch": 1, "at": "q = (1/7, 1/7, 1/7)", "equivalent_wavevectors": 8, "frequency_cm-1": 23, "speed_km_per_s": 2.1, "lifetime_ps": 30, "percent_of_heat": 2.2}, {"branch": 3, "at": "q = (1/7, 1/7, 1/7)", "equivalent_wavevectors": 8, "frequency_cm-1": 40, "speed_km_per_s": 3.4, "lifetime_ps": 9.7, "percent_of_heat": 1.9}], "heat_capacity_weighted_anharmonic_linewidth_percent_of_frequency": 1.4, "cubic_forces_at_classical_thermal_displacements_percent_of_harmonic": 19, "four_phonon_percent_of_heat_carrying_phonons_scattering": 6, "tunnelling_percent_of_conductivity": 8}, "structure": {"cell": {"a": 7.815, "c": 8.663}, "sites": [["Ba", "2a", 0, 0, 0], ["Ba", "2c", 0, 0.5, 0.023], ["Ge", "4e", 0.1633, 0.5, 0.6076], ["Ge", "4e", 0.3346, 0.5, 0.3673], ["As", "8f", 0.2307, 0.2457, 0.7555]], "relaxed_in": "r²SCAN+rVV10", "starting_structure": "a measured one from the Crystallography Open Database"}, "ground_state": {"method": "r²SCAN+rVV10", "program": "dft", "energy_above_hull_meV_per_atom": 0, "magnetic_order": "none"}, "notes_on_the_results": {"notes": ["The conductivity would be 7% higher without four-phonon scattering, and unchanged in the relaxation-time approximation.", "Our own correction for the longest sound waves, which phono3py's mesh samples poorly, gives 19% of the conductivity.", "The grains' walls are taken to scatter every phonon. The conductivity in grains includes 0.13 W/(m K) of tunnelling, which was calculated again with the walls' scattering added to the modes' widths. The values by axis within one grain include tunnelling.", "Tunnelling isn't calculated again for the mean values without four-phonon scattering and with one isotope of each element, but is held at 0.13 W/(m K).", "By the fitted force constants, the lowest optical mode at Γ is 50 cm⁻¹, moving the atoms mostly perpendicular to c, with 96% of its kinetic energy on Ba (50% on Ba2 and 46% on Ba1); and the lowest mode of the waves that double the cell, at X, is 38 cm⁻¹, moving the atoms mostly perpendicular to c, with 37% of its kinetic energy on Ba (37% on Ba2), 36% on Ge (20% on Ge2 and 16% on Ge1) and 27% on As. Under 40 cm⁻¹ the fit can be off by tens of cm⁻¹, and can hide a weak instability. A mode can be low because its atoms are heavy, so these shares needn't show which atom is held most loosely.", "A separate calculation of its harmonic spectrum, by frozen waves, found no imaginary mode at its own wavevectors.", "The remaining notes are on the crystal's structure and ground state.", "In r²SCAN+rVV10, a gap as narrow as this crystal's is often half the real one, or less."]}, "run_times": {"this_property": ["Drawing of randomly displaced supercells: 1 s on 4 vCPUs (Intel Xeon).", "r²SCAN+rVV10 single point, 74 runs: from 29 s (60 atoms, 12 k-points) to 2.5 min (100 atoms, 18 k-points) on 16 vCPUs, summing to 1.7 h.", "r²SCAN DFPT permittivity and Born charges with their ground state (20 atoms, 5×5×5 k-mesh, further k-points of its own for the field's response): 3.7 min on 16 vCPUs (AMD EPYC).", "phono3py and FourPhonon, phonon Boltzmann transport with three-phonon scattering and randomly sampled four-phonon processes, after a fit of force constants to given forces (20 atoms, 343 three-phonon q-points): 2.8 min on 16 vCPUs (AMD EPYC).", "Together these used 30 vCPU-hours."]}}